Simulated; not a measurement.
{"formula": "GaOF", "space_group": "P2_1/c", "property": "electric field gradients and quadrupole couplings", "method": {"name": "r²SCAN", "program": "dft", "known_error": "In our tests on 74 crystals, 83 quadrupole couplings of various elements lay typically 10% from the measured ones, and within 25% four times in five, though small ones can be far off."}, "notes": ["The gradients are for atoms at rest. Vzz is the tensor's principal value of largest size. A coupling is the size of eQVzz/h, for the isotope's tabulated quadrupole moment Q (Stone, IAEA, INDC(NDS)-0833, 2021).", "The remaining notes are on the crystal's structure and ground state.", "The gap in r²SCAN is typically 20 to 30% too narrow, by our tests."], "caution": "The crystal's structure or ground state is in some doubt; see the notes after the results.", "structure": {"cell": {"a": 4.939, "b": 4.736, "c": 6.159, "beta": 101.65}, "sites": [["Ga", "4e", 0.2074, 0.0952, 0.1847], ["O", "4e", 0.0862, 0.182, 0.8866], ["F", "4e", 0.4516, 0.8151, 0.3196]], "relaxed_in": "r²SCAN", "starting_structure": "a calculated one from the Open Quantum Materials Database"}, "values": {"sites": {"Ga": {"Vzz_1e21_V_per_m2": -6.11, "asymmetry": 0.44, "Vzz_axis": "at 29° to its shortest bond (to O)", "isotope": "69Ga", "quadrupole_coupling_size_MHz": 25.3, "highest_NQR_line_MHz": 13.0}, "O": {"Vzz_1e21_V_per_m2": -9.27, "asymmetry": 0.49, "isotope": "17O", "quadrupole_coupling_size_MHz": 5.74, "highest_NQR_line_MHz": 1.65}, "F": {"Vzz_1e21_V_per_m2": 13.8, "asymmetry": 0.33}}}, "ground_state": {"method": "r²SCAN", "program": "dft", "energy_above_hull_meV_per_atom": 40, "magnetic_order": "none"}, "notes_on_the_results": {"notes": ["By Löwdin's projections, Ga's p orbital along the axis of Vzz holds 0.40 electrons, and the two across it 0.37 each on average. These counts move charge from anions to cations, so they compare only between sites with like neighbours, and to about 0.03 electron. In our tests an imbalance of under 0.2 electron followed the gradient poorly.", "The remaining notes are on the crystal's structure and ground state.", "The crystal's relaxation moved far from the starting structure.", "Another structure of this formula, one from OQMD in space group P4_12_12, lies 26 meV per atom below the crystal."]}, "run_times": {"this_property": ["r²SCAN single point with electric field gradients (12 atoms, 280 k-points): 23 s on 4 vCPUs (Intel Xeon).", "r²SCAN single point (12 atoms, 280 k-points): 30 s on 4 vCPUs (Intel Xeon).", "Together these used 3.5 vCPU-minutes."]}}